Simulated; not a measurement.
{"formula": "BaLaScO4", "space_group": "I4mm", "property": "piezoelectric response", "method": {"name": "r²SCAN, from the Berry phases and stresses of strained cells, the Born charges and the vibrations at Γ, at 0 K", "program": "dft", "known_error": "In our tests of r²SCAN on three crystals like wurtzite, d₃₃ was 2 to 20% from the measured one, and a soft crystal's coefficients, or those whose electrons' and atoms' parts largely cancel, can be much further off."}, "notes": ["The remaining notes are on the crystal's structure and ground state.", "The gap in r²SCAN is typically 20 to 30% too narrow, by our tests."], "structure": {"cell": {"a": 4.08, "c": 12.904}, "sites": [["Ba", "2a", 0, 0, 0], ["La", "2a", 0, 0, 0.2857], ["Sc", "2a", 0, 0, 0.6454], ["O", "2a", 0, 0, 0.4697], ["O", "2a", 0, 0, 0.8097], ["O", "4b", 0, 0.5, 0.1585]], "relaxed_in": "r²SCAN", "starting_structure": "a calculated one from the Alexandria database"}, "values": {"largest_longitudinal_e_C_per_m2": null, "largest_longitudinal_d_pC_per_N": null, "largest_shear_d_pC_per_N": null, "size_of_hydrostatic_d_pC_per_N": null, "largest_longitudinal_g_mV_m_per_N": null, "largest_thickness_coupling_k2_percent": null, "largest_shear_thickness_coupling_k2_percent": null, "largest_clamped_film_e31f_C_per_m2": null, "largest_harvesting_figure_GPa": null, "e_C_per_m2": null, "d_pC_per_N": null}, "ground_state": {"method": "r²SCAN", "program": "dft", "energy_above_hull_meV_per_atom": 47, "magnetic_order": "none"}, "notes_on_the_results": {"notes": ["No reliable coefficients were found. A vibration at Γ is imaginary, at 67i cm⁻¹, so in r²SCAN the crystal would distort, unless zero-point motion or heat holds it. The response to a strain is given only at a minimum. That vibration's kinetic energy is 56% O and 38% La. Moving the atoms along the vibration at 67i cm⁻¹ would lower the space group to Cm, or further, depending on how its components are combined."]}, "run_times": {"this_property": ["r²SCAN DFPT Γ-point phonons, permittivity and Born charges with their ground state (7 atoms, 100 k-points, further k-points of its own for the field's response): 51 s on 4 vCPUs (Intel Xeon)."]}}